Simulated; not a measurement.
{"formula": "K3Tl3PbBr8", "space_group": "R-3m", "property": "spin–orbit splittings at the band edges", "method": {"name": "r²SCAN with spin–orbit coupling", "program": "dft", "known_error": "In our tests on 11 semiconductors with no atom heavier than tellurium, r²SCAN's split-off energies were typically 5% under the measured ones (in Carrier and Wei, arXiv:cond-mat/0403409), while its gaps are usually too narrow, and its spin splittings have had only one test against measurement (Sakano et al., arXiv:1205.3005)."}, "notes": ["The bands, and so the gap, were made self-consistent with spin–orbit coupling, with no atom moved.", "The crystal has an inversion, which with time reversal keeps every level twofold, so no band's spins are split.", "The ground state's gap with the coupling is from another run, whose band edges were sought in another way.", "Coordinates of k are in the reciprocal axes of the conventional cell.", "The remaining notes are on the crystal's structure and ground state.", "Without spin–orbit coupling, the gap in r²SCAN+rVV10 of a halide of Tl or Pb is typically about 10% too narrow.", "With spin–orbit coupling a gap in r²SCAN+rVV10 is usually too narrow, so it needn't be nearer the real one than the gap without."], "structure": {"cell": {"a": 9.275, "c": 22.74}, "sites": [["K", "9d", 0.5, 0, 0.5], ["Tl", "9e", 0.5, 0, 0], ["Pb", "3b", 0, 0, 0.5], ["Br", "6c", 0, 0, 0.2476], ["Br", "18h", 0.1563, 0.8437, 0.5758]], "relaxed_in": "r²SCAN+rVV10", "starting_structure": "a calculated one from the Alexandria database"}, "values": {"r²SCAN_gap_without_the_coupling_eV": 3.75, "r²SCAN_gap_with_the_coupling_eV": 3.25, "valence_top_at": "zone-boundary point k = (0, 0, 1.5)", "conduction_bottom_at": "Γ", "valence_spin_splitting_meV": 0, "valence_spin_splitting_coefficient_α_eV_Å": 0, "conduction_spin_splitting_meV": 0, "conduction_spin_splitting_coefficient_α_eV_Å": 0}, "ground_state": {"method": "r²SCAN+rVV10", "program": "dft", "energy_above_hull_meV_per_atom": 33, "magnetic_order": "none"}, "notes_on_the_results": {"notes": ["Without the coupling, neither edge is a threefold level that lies clear of the other bands, so no split-off energy is given."]}, "run_times": {"this_property": ["r²SCAN single point, 2 runs (15 atoms): 11 s (16 k-points) and 22 s (4×4×4 k-mesh) on 4 vCPUs (Intel Xeon).", "r²SCAN single point with band energies (15 atoms, 16 k-points, bands at 30 k-points): 8 s on 16 vCPUs (Intel Xeon).", "r²SCAN single point with band energies (15 atoms, 16 k-points, bands at 21 k-points): 26 s on 4 vCPUs (Intel Xeon).", "r²SCAN+SOC single point with band energies (15 atoms, 16 k-points, with a search for the band edges over many further k-points): 11 s on 16 vCPUs (Intel Xeon).", "Together these used 9.0 vCPU-minutes."]}}